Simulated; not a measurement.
{"formula": "Ca2Au2In", "space_group": "Immm", "property": "relaxed structure and formation energy", "method": {"name": "r²SCAN", "program": "dft", "known_error": "On alloys and other crystals with few anions or none in our tests, it missed measured formation enthalpies by 0.05 eV per atom and volumes by 1.5% on average. Its competing phases and elements may have used any of our builds. Put on one zero, their energies agreed within 0.13 meV per atom in nine of ten, but about one magnetic run in fifty ended in another state."}, "notes": ["A learned potential took the relaxation's first steps, and DFT finished it. No distortion of lower symmetry was looked for, except any that an order of spins or orbitals brings, so the crystal may be unstable against one.", "The values with spin–orbit coupling rest on a further run, with no atom moved. All the others leave it out.", "The hull is built from a list of measured and predicted phases of these elements, in the same method. Most of those were relaxed by a learned potential and then loosely by DFT, which in a few left the potential's cell as it was.", "In our tests the cohesive energies of 22 transition metals missed by 0.4 eV per atom on average, and a compound carries its elements' errors in proportion.", "The states at the Fermi level are averaged over about 0.1 eV.", "The formation energy is relative to fcc Ca, fcc Au and tetragonal In."], "values": {"formation_energy_eV_per_atom": -0.766, "energy_above_hull_meV_per_atom": 39, "cohesive_energy_eV_per_atom": 3.45, "band_gap_eV": 0.0, "states_at_fermi_level_per_eV_per_atom": 0.48, "unenhanced_sommerfeld_coefficient_mJ_per_K2_per_mol_of_atoms": 1.13, "density_g_per_cm3": 7.94, "volume_Å3_per_atom": 24.64, "magnetic_order": "none", "formation_energy_with_spin_orbit_eV_per_atom": -0.773, "band_gap_with_spin_orbit_eV": 0.0, "states_at_fermi_level_with_spin_orbit_per_eV_per_atom": 0.51, "dimensions_of_bonding": 3, "is_polar": false, "nearest_neighbours_Å": {"Au–Au": 2.77, "Au–In": 2.84, "Ca–Au": 3.15}, "neighbours": {"Ca": "6 Au (2 at 3.15 and 4 at 3.16 Å), 4 In (2 at 3.42 and 2 at 3.64 Å) and 1 Ca at 3.58 Å", "Au": "1 Au at 2.77 Å, 2 In at 2.84 Å and 6 Ca (2 at 3.15 and 4 at 3.16 Å)", "In": "4 Au at 2.84 Å and 8 Ca (4 at 3.42 and 4 at 3.64 Å)"}, "lowest_mixture_of_other_formulas": [{"formula": "Ca3Au3In", "space_group": "Pnma", "share_of_atoms": 0.7, "formation_energy_eV_per_atom": -0.821, "structure_is_from": "the Materials Project"}, {"formula": "CaAuIn", "space_group": "Pnma", "share_of_atoms": 0.3, "formation_energy_eV_per_atom": -0.765, "structure_is_from": "the Materials Project"}], "energy_above_that_mixture_meV_per_atom": 39}, "structure": {"cell": {"a": 4.428, "b": 6.338, "c": 8.778}, "sites": [["Ca", "4i", 0, 0, 0.2963], ["Au", "4g", 0, 0.2818, 0], ["In", "2b", 0, 0.5, 0.5]], "relaxed_in": "r²SCAN", "before_relaxation": {"source": "a calculated one from the Alexandria database", "space_group": "Immm", "cell": {"a": 4.521, "b": 6.405, "c": 8.689}, "sites": [["Ca", "4i", 0, 0, 0.2967], ["Au", "4g", 0, 0.2808, 0], ["In", "2b", 0, 0.5, 0.5]]}}, "notes_on_the_results": {"notes": ["Another structure of this formula, one from Alexandria in space group P4/mbm, lies 7 meV per atom below the crystal. That structure has a formation energy of −0.773 eV per atom and 24.3 Å³ per atom, and is listed with 10 atoms in its primitive cell. On its own mesh of k-points, that structure's gap is zero in r²SCAN.", "No lower state came from starting with parallel spins."]}, "run_times": {"relaxation_and_ground_state": ["The learned potential PET-MAD, first guess at the structure, which DFT may not use (5 atoms): 13 s on 4 vCPUs (AMD EPYC).", "r²SCAN single point, 5 runs (5 atoms): from 8 s (72 k-points, spin-polarised) to 18 s (768 k-points) on 4 vCPUs (AMD EPYC), summing to 65 s.", "r²SCAN relaxation (5 atoms, 288 k-points, 4 steps): 14 s on 4 vCPUs (AMD EPYC).", "r²SCAN single point with band energies (5 atoms, 360 k-points, bands at 286 k-points): 22 s on 4 vCPUs (AMD EPYC).", "r²SCAN single point with density of states (5 atoms, 256 k-points, 2,048-point k-mesh for the density of states): 13 s on 4 vCPUs (AMD EPYC).", "r²SCAN+SOC single point with density of states (5 atoms, 256 k-points, 2,048-point k-mesh for the density of states): 26 s on 16 vCPUs (AMD EPYC).", "Together these used 15 vCPU-minutes."]}}